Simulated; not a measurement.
{"formula": "La2Pt3Zn4Ga", "space_group": "P-4m2", "property": "relaxed structure and formation energy", "method": {"name": "r²SCAN", "program": "our DFT code", "known_error": "On alloys and other crystals with few anions or none in our tests, it missed measured formation enthalpies by 0.05 eV per atom and volumes by 1.5% on average. Its competing phases and elements may have used any of our builds. Put on one zero, their energies agreed within 0.13 meV per atom in nine of ten, but about one magnetic run in fifty ended in another state."}, "notes": ["A learned potential took the relaxation's first steps, and DFT finished it. No distortion of lower symmetry was looked for, except any that an order of spins or orbitals brings, so the crystal may be unstable against one.", "The values with spin–orbit coupling rest on a further run, with no atom moved. All the others leave it out. In our tests on six compounds, our DFT code and VASP differed by 0.01 eV per atom on average in the coupling's effect on the formation energy.", "The hull is built from a list of measured and predicted phases of these elements, in the same method. Most of those were relaxed by a learned potential and then loosely by DFT, which in a few left the potential's cell as it was.", "In our tests the cohesive energies of 22 transition metals missed by 0.4 eV per atom on average, and a compound carries its elements' errors in proportion.", "The states at the Fermi level are averaged over about 0.1 eV.", "A label such as Pt1 counts that element's sites, in the structure's order.", "The formation energy is relative to double hcp La, fcc Pt, hcp Zn and α-Ga.", "Our list of phases has no other structure of this formula, so none was compared."], "structure": {"cell": {"a": 4.168, "c": 11.114}, "sites": [["La", "2g", 0, 0.5, 0.2507], ["Pt", "1a", 0, 0, 0], ["Pt", "2g", 0, 0.5, 0.6373], ["Zn", "1c", 0.5, 0.5, 0.5], ["Zn", "1d", 0, 0, 0.5], ["Zn", "2g", 0, 0.5, 0.8673], ["Ga", "1b", 0.5, 0.5, 0]], "relaxed_in": "r²SCAN", "before_relaxation": {"source": "a calculated one from the Alexandria database", "space_group": "P-4m2", "cell": {"a": 4.133, "c": 11.546}, "sites": [["La", "2g", 0, 0.5, 0.2553], ["Pt", "1a", 0, 0, 0], ["Pt", "2g", 0, 0.5, 0.6418], ["Zn", "1c", 0.5, 0.5, 0.5], ["Zn", "1d", 0, 0, 0.5], ["Zn", "2g", 0, 0.5, 0.865], ["Ga", "1b", 0.5, 0.5, 0]]}}, "values": {"formation_energy_eV_per_atom": -0.797, "energy_above_hull_meV_per_atom": 58, "cohesive_energy_eV_per_atom": 4.16, "band_gap_eV": 0.0, "states_at_fermi_level_per_eV_per_atom": 0.48, "unenhanced_sommerfeld_coefficient_mJ_per_K2_per_mol_of_atoms": 1.14, "density_g_per_cm3": 10.27, "volume_Å3_per_atom": 19.31, "magnetic_order": "none", "formation_energy_with_spin_orbit_eV_per_atom": -0.779, "band_gap_with_spin_orbit_eV": 0.0, "states_at_fermi_level_with_spin_orbit_per_eV_per_atom": 0.48, "dimensions_of_bonding": 3, "is_polar": false, "nearest_neighbours_Å": {"Pt–Zn": 2.55, "Zn–Ga": 2.55, "La–Pt": 3.2}, "neighbours": {"La": "6 Pt (4 at 3.20 and 2 at 3.48 Å), 8 Zn (4 at 3.23 and 4 at 3.47 Å) and 2 Ga at 3.48 Å", "Pt1": "4 Zn at 2.55 Å, 4 Ga at 2.95 Å and 4 La at 3.48 Å [distorted cuboctahedron]", "Pt2": "5 Zn (1 at 2.56 and 4 at 2.58 Å) and 4 La at 3.20 Å", "Zn1 and Zn2": "4 Pt at 2.58 Å, 4 Zn at 2.95 Å and 4 La at 3.47 Å [distorted cuboctahedron]", "Zn3": "3 Pt (2 at 2.55 and 1 at 2.56 Å), 2 Ga at 2.55 Å and 4 La at 3.23 Å", "Ga": "4 Zn at 2.55 Å, 4 Pt at 2.95 Å and 4 La at 3.48 Å [distorted cuboctahedron]"}, "lowest_mixture_of_other_formulas": [{"formula": "LaPt2Zn4", "space_group": "P4_2/mnm", "share_of_atoms": 0.525, "formation_energy_eV_per_atom": -0.74, "structure_is_from": "Alexandria"}, {"formula": "La3Pt4Zn4", "space_group": "Immm", "share_of_atoms": 0.275, "formation_energy_eV_per_atom": -0.963, "structure_is_from": "the Materials Project"}, {"formula": "LaPtGa2", "space_group": "Cmcm", "share_of_atoms": 0.2, "formation_energy_eV_per_atom": -1.013, "structure_is_by_analogy": true}], "energy_above_that_mixture_meV_per_atom": 58}, "notes_on_the_results": {"notes": ["No lower state came from starting with parallel or opposed spins."]}, "run_times": {"relaxation_and_ground_state": ["The learned potential PET-MAD, first guess at the structure, which DFT may not use (10 atoms): 17 s on 4 vCPUs (AMD EPYC).", "Our DFT code, r²SCAN single point, 8 runs (10 atoms): from 18 s (196 k-points, light settings) to 51 s (196 k-points, spin-polarised, light settings) on 4 vCPUs (Intel Xeon), summing to 4.5 min.", "Our DFT code, r²SCAN single point, 4 runs (20 atoms, spin-polarised, light settings): from 40 s to 64 s (both of those: 108 k-points) on 16 vCPUs (Intel Xeon), summing to 3.3 min.", "Our DFT code, r²SCAN relaxation (10 atoms, 196 k-points, 6 steps): 51 s on 4 vCPUs (Intel Xeon).", "Our DFT code, r²SCAN single point with band energies (10 atoms, 256 k-points, bands at 115 k-points): 17 s on 16 vCPUs (Intel Xeon).", "Our DFT code, r²SCAN single point with density of states (10 atoms, 147 k-points, 1,176-point k-mesh for the density of states): 20 s on 16 vCPUs (Intel Xeon).", "Our DFT code, r²SCAN+SOC single point with density of states (10 atoms, 147 k-points, 1,176-point k-mesh for the density of states): 62 s on 16 vCPUs (Intel Xeon).", "Together these used 1.7 vCPU-hours."]}}